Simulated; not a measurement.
{"formula": "C18H11BrN3O4Re", "space_group": "P-1", "property": "Bader charges", "method": {"name": "r²SCAN+rVV10, with Bader's analysis of the density", "program": "our DFT code", "known_error": "In our tests on over 100 crystals, our DFT code's and VASP's mean charges of an element differed by 0.01 e in the median, and by about 0.3 e at most, in perchlorates, where our DFT code's match a calculation with all the electrons."}, "notes": ["Sites are numbered by element in the order of the structure's list, and are given only where an element's atoms differ by 0.05 e or more.", "A Bader charge is not an oxidation state: in a salt it's usually smaller, and in an alloy it also counts how the atoms share the space.", "Our own script averages the atoms' charges, and gives any maximum of the density on a bond between two like atoms of a non-metal or metalloid to those atoms.", "The values leave out spin–orbit coupling.", "The remaining notes are on the crystal's structure and ground state.", "In a crystal of molecules, the gap in r²SCAN+rVV10 was typically 35 to 45% narrower than by G₀W₀ in our tests."], "values": {"mean_charges_e": {"Re": 1.49, "C": 0.35, "O": -1.21, "N": -1.31, "H": 0.14, "Br": -0.62}, "charges_of_unlike_sites_e": {"C1": 0.84, "C2": -0.01, "C3": 0.51, "C4": 0.88, "C5": -0.02, "C6": -0.01, "C7": 0.5, "C8": 0.57, "C9": 0.9, "C10": 0.51, "C11": -0.02, "C12": 0.56, "C13": 0.53, "C14": -0.01, "C15": -0.01, "C16": 0.6, "C17": 0.01, "C18": -0.01, "N1": -1.34, "N2": -1.27, "N3": -1.31, "H1": 0.13, "H2": 0.06, "H3": 0.11, "H4": 0.1, "H5": 0.09, "H6": 0.07, "H7": 0.09, "H8": 0.6, "H9": 0.1, "H10": 0.07, "H11": 0.11}, "mean_basin_volumes_Å3": {"Re": 14.1, "C": 9.9, "O": 19.1, "N": 13.3, "H": 5.9, "Br": 38.6}}, "structure": {"cell": {"a": 7.517, "b": 8.886, "c": 13.301, "alpha": 99.8, "beta": 92.97, "gamma": 101.59}, "sites": [["Re", "2i", 0.1365, 0.3689, 0.245], ["C", "2i", 0.0076, 0.1761, 0.2721], ["C", "2i", 0.0213, 0.2401, 0.8674], ["C", "2i", 0.0524, 0.815, 0.9682], ["C", "2i", 0.0611, 0.5349, 0.7208], ["C", "2i", 0.0793, 0.8551, 0.0739], ["C", "2i", 0.1461, 0.3715, 0.9173], ["C", "2i", 0.1673, 0.406, 0.0238], ["C", "2i", 0.202, 0.7979, 0.4792], ["C", "2i", 0.223, 0.424, 0.3878], ["C", "2i", 0.2914, 0.5463, 0.0814], ["C", "2i", 0.3475, 0.8249, 0.5536], ["C", "2i", 0.3831, 0.7449, 0.351], ["C", "2i", 0.3953, 0.7046, 0.239], ["C", "2i", 0.3983, 0.6501, 0.031], ["C", "2i", 0.4621, 0.2259, 0.5807], ["C", "2i", 0.4894, 0.2148, 0.9126], ["C", "2i", 0.4916, 0.1884, 0.8065], ["C", "2i", 0.5184, 0.814, 0.523], ["O", "2i", 0.0702, 0.9441, 0.7134], ["O", "2i", 0.1802, 0.4754, 0.6977], ["O", "2i", 0.2678, 0.4529, 0.4742], ["O", "2i", 0.3842, 0.1092, 0.9563], ["N", "2i", 0.0684, 0.3127, 0.0805], ["N", "2i", 0.2176, 0.7582, 0.3794], ["N", "2i", 0.2902, 0.5703, 0.1849], ["H", "2i", 0.0016, 0.2139, 0.7844], ["H", "2i", 0.0666, 0.8078, 0.5004], ["H", "2i", 0.1296, 0.8859, 0.9201], ["H", "2i", 0.1792, 0.9592, 0.1094], ["H", "2i", 0.2269, 0.4464, 0.873], ["H", "2i", 0.3271, 0.853, 0.6339], ["H", "2i", 0.332, 0.239, 0.6084], ["H", "2i", 0.3969, 0.1442, 0.0316], ["H", "2i", 0.3954, 0.6292, 0.9484], ["H", "2i", 0.3659, 0.1644, 0.4206], ["H", "2i", 0.4099, 0.0829, 0.7601], ["Br", "2i", 0.4223, 0.2387, 0.1999]], "relaxed_in": "r²SCAN+rVV10", "starting_structure": "a measured one from the Crystallography Open Database"}, "ground_state": {"method": "r²SCAN+rVV10", "program": "our DFT code", "energy_above_hull_meV_per_atom": 231, "magnetic_order": "none"}, "notes_on_the_results": {"notes": ["The basins leave out 4% of the cell, where the density is under 0.001 electrons per bohr³."]}, "run_times": {"this_property": ["Our DFT code, r²SCAN+rVV10 single point with Bader charges (76 atoms, 60 k-points): 87 s on 16 vCPUs (Intel Xeon)."]}}